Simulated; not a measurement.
{"formula": "La2Ag4Zn3Al", "space_group": "P-4m2", "property": "optical response and colour of a metal", "method": {"name": "r²SCAN", "program": "dft", "known_error": "In our tests on 21 metals, its reflectance near 633 nm missed the measured one by 4 percentage points in the median, but by 19 to 28 in copper, TiN and AuAl₂, and in an earlier test by 38 in VN."}, "notes": ["The spectrum is that of independent particles, without local fields or spin–orbit coupling. The free electrons' damping isn't calculated, but taken as 0.1 eV. The transitions between bands are smeared by 0.1 eV, and their lifetimes, which would smooth peaks and dips, are left out.", "A reflectance is a flat surface's at normal incidence, and the colour is that of its mirror reflection in daylight. They and ε are means over polarisations. The film is free-standing and has that mean ε, and the sunlight is AM1.5G. The sphere is far smaller than the wavelength, and a value for a range is a mean over photon energy. The dip is the lowest clear local minimum from 390 to 750 nm, and its place is only rough.", "r²SCAN puts the filled d bands of Ag too high, so any transitions from them begin too low, in a true metal by some tenths of an eV. r²SCAN misplaces the f levels of La, so the transitions from or to them are unreliable.", "The lowest plasmon is taken as the first energy at which ε₁ rises through zero with an ε₂ under 2, or under 5 if that zero is sharp. The strongest peak of energy loss can lie far higher. Over 8 eV ε₁ often grazes zero, so the plasmon can be many eV wide, and another zero could have counted. Its energy hasn't been tested against measurement."], "structure": {"cell": {"a": 4.407, "c": 10.854}, "sites": [["La", "2g", 0, 0.5, 0.2547], ["Ag", "1a", 0, 0, 0], ["Ag", "1b", 0.5, 0.5, 0], ["Ag", "2g", 0, 0.5, 0.6302], ["Zn", "1c", 0.5, 0.5, 0.5], ["Zn", "2g", 0, 0.5, 0.8668], ["Al", "1d", 0, 0, 0.5]], "relaxed_in": "r²SCAN", "starting_structure": "a calculated one from the Alexandria database"}, "values": {"unscreened_plasma_energy_of_free_electrons_eV": 4.09, "least_unscreened_plasma_energy_over_polarisations_eV": 3.19, "polarisation_of_plasmon_and_onset": "across c", "lowest_plasmon_eV": 11.24, "interband_onset_eV": null, "reflectance_percent": {"450 nm": 61, "550 nm": 65, "633 nm": 66, "650 nm": 66}, "permittivity_at_633_nm": {"ε1": -10, "ε2": 13}, "dip_in_reflectance": {"wavelength_nm": 390, "reflectance_percent": 34}, "interband_ε2": {"0.5 eV": 123, "0.75 eV": 55, "1 eV": 35, "1.25 eV": 25, "1.5 eV": 19, "2 eV": 13, "3 eV": 4.4, "5 eV": 6.5}, "plasmonic_quality_−ε1/ε2_at_633_nm": 0.75, "colour_CIELAB": {"L*": 85, "a*": -2, "b*": 5, "C*": 5}, "sunlight_absorbed_by_an_opaque_piece_percent": 30, "daylight_through_a_10_nm_film_percent": 33, "width_of_hyperbolic_range_eV": 0.0, "absorption_of_a_small_sphere_in_water_um2_per_um3": {"400 to 700 nm": 32, "700 to 1350 nm": 4.3}, "mean_interband_ε2_from_800_to_2500_nm": 44}, "ground_state": {"method": "r²SCAN", "program": "dft", "energy_above_hull_meV_per_atom": 61, "magnetic_order": "none"}, "notes_on_the_results": {"notes": ["The free electrons' plasma energy is 4.09 eV (4.5 across c and 3.2 along c). The plasmon is given for light polarised across c, where the crystal conducts best. With the transitions between bands, the lowest plasmon lies at 11.24 eV, where that polarisation's ε₁ rises through zero and ε₂, with the free electrons' part, is 0.87.", "Up to 8 eV, the mean ε₂ of the transitions between bands has a local peak of 7.2 at 4.2 eV. For light polarised across c, the ε₂ of the transitions between bands is already over 1 at 0.3 eV, the lowest energy that is looked at, so no onset is given. A clear window, in which it stays under 1 just above the plasmon, is looked for only where the plasmon lies under 5 eV.", "At 633 nm, depending on the polarisation, it reflects 67% across c and 63% along c, a contrast of 4 points.", "Between 0.5 and 5 eV, a small sphere of it in water absorbs with its most prominent peak at 2.96 eV, where its cross-section for each volume is 69 μm² per μm³ and ε is −3.3 + 4.4i for the polarisation that absorbs most. The sphere's plasmon needs ε₁ near −3.5 and a small ε₂.", "From 3.81 eV to 4.95 eV, ε₁ is negative for one polarisation and positive for another, and that is the widest of several such stretches. But to count as hyperbolic it has to be larger in size than ε₂ in both, and no such range is 0.05 eV wide. Within that stretch it comes nearest at 4.72 eV, where ε is −1.7 + 5.6i across c and 1.6 + 7.0i along c."]}, "run_times": {"this_property": ["r²SCAN single point with independent-particle optics (10 atoms, 294 k-points, 147-point k-mesh for the optics, 158 bands, k·p interpolation between the k-points): 1.7 min on 4 vCPUs (AMD EPYC)."]}}